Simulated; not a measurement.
{"formula": "Mg2OS", "space_group": "Pmmn", "property": "Seebeck coefficient against doping and temperature", "of": {"carriers": "electrons"}, "method": {"name": "Boltzmann equation at a constant relaxation time, on HSE06's bands with spin–orbit coupling, as our own script fitted them to its levels and r²SCAN's", "program": "The DFT code and BoltzTraP2 26.3.1", "known_error": "In our only tests with gaps over 1 eV in r²SCAN, on three oxides and TiCoSb, whose gaps reach 2.2 eV, it fell short of all 14 measured coefficients, typically by a third."}, "notes": ["BoltzTraP2 interpolated the bands from 445 k-points that symmetry leaves distinct, and misses further points near the edges by about 1 meV.", "Each mass is that of one parabolic band with as many electrons and the same conductivity or Seebeck coefficient.", "The values without an axis are for grains of all orientations side by side.", "While one sign of carrier conducts, the coefficient depends on how the relaxation time changes with energy, and not on its length. The second set of values has scattering in proportion to the density of states, which in doped crystals missed measurements by more, nearly always falling short, and sometimes had the wrong sign.", "Doping only moves the Fermi level in the static crystal's bands, which is crude at 10²¹ per cm³. Phonon drag and polarons are left out, and whether the crystal can be so doped or so heated isn't calculated.", "The remaining notes are on the crystal's structure and ground state.", "The gap in r²SCAN is typically 20 to 30% too narrow, by our tests."], "caution": "Some of these results are doubtful; see the notes after them.", "values": {"net_doping_per_cm3": [1e+18, 1e+19, 1e+20, 1e+21], "seebeck_coefficient_microvolt_per_K": {"300 K": [-437, -246, -93, -25], "600 K": [-537, -340, -160, -52], "900 K": [-595, -398, -210, -79]}, "seebeck_coefficient_with_scattering_by_density_of_states_microvolt_per_K": {"300 K": [-378, -191, -61, -8], "600 K": [-476, -281, -112, -16], "900 K": [-532, -335, -152, -28]}, "seebeck_coefficient_by_axis_microvolt_per_K": {"a": {"300 K": [-446, -256, -100, -27], "600 K": [-547, -351, -167, -57], "900 K": [-604, -407, -217, -85]}, "b": {"300 K": [-433, -241, -91, -27], "600 K": [-534, -338, -160, -53], "900 K": [-594, -397, -211, -78]}, "c": {"300 K": [-445, -253, -95, -18], "600 K": [-538, -341, -156, -44], "900 K": [-588, -391, -200, -72]}}, "conductivity_over_relaxation_time_1e18_per_ohm_m_s": {"300 K": [0.064, 0.64, 6.6, 58], "600 K": [0.065, 0.65, 6.5, 58], "900 K": [0.064, 0.64, 6.4, 57]}, "conductivity_over_relaxation_time_by_axis_1e18_per_ohm_m_s": {"a": {"300 K": [0.028, 0.28, 3.2, 32], "600 K": [0.031, 0.31, 3.3, 32], "900 K": [0.032, 0.32, 3.3, 32]}, "b": {"300 K": [0.13, 1.3, 12, 120], "600 K": [0.12, 1.2, 12, 110], "900 K": [0.12, 1.2, 12, 110]}, "c": {"300 K": [0.036, 0.37, 4.1, 27], "600 K": [0.039, 0.39, 3.9, 27], "900 K": [0.038, 0.38, 3.7, 27]}}, "fermi_level_above_the_conduction_band_bottom_eV": {"300 K": [-0.06, 0.0, 0.12, 0.47], "600 K": [-0.19, -0.06, 0.1, 0.46], "900 K": [-0.33, -0.15, 0.06, 0.44]}, "conductivity_mass_in_electron_masses": {"300 K": [0.44, 0.44, 0.43, 0.48], "600 K": [0.44, 0.43, 0.43, 0.49], "900 K": [0.44, 0.44, 0.44, 0.49]}, "seebeck_mass_in_electron_masses": {"300 K": [0.65, 0.66, 0.71, 0.85], "600 K": [0.7, 0.7, 0.73, 0.88], "900 K": [0.73, 0.73, 0.75, 0.91]}, "highest_power_factor_over_relaxation_time_1e10_W_per_m_K2_s": {"300 K": 5.8, "600 K": 17, "900 K": 35}, "doping_at_that_power_factor_per_cm3": {"300 K": 7e+19, "600 K": 2e+20, "900 K": 1e+21}, "seebeck_coefficient_at_that_power_factor_microvolt_per_K": {"300 K": -110, "600 K": -119, "900 K": -79}, "with_a_coefficient_of_at_least_100_microvolt_per_K": {"highest_power_factor_over_relaxation_time_1e10_W_per_m_K2_s": {"900 K": 35}, "doping_at_that_power_factor_per_cm3": {"900 K": 6e+20}, "seebeck_coefficient_at_that_power_factor_microvolt_per_K": {"900 K": -101}}, "gap_of_these_bands_eV": 4.36}, "structure": {"origin_choice": 2, "cell": {"a": 3.526, "b": 3.994, "c": 7.872}, "sites": [["Mg", "2a", 0.25, 0.25, 0.1596], ["Mg", "2b", 0.25, 0.75, 0.4419], ["O", "2a", 0.25, 0.25, 0.4185], ["S", "2a", 0.25, 0.25, 0.8363]], "relaxed_in": "r²SCAN", "starting_structure": "a calculated one from the Alexandria database"}, "ground_state": {"method": "r²SCAN", "program": "dft", "energy_above_hull_meV_per_atom": 68, "magnetic_order": "none"}, "notes_on_the_results": {"notes": ["The bands are r²SCAN's, corrected by a fit to HSE06's own levels at 61 k-points. Near the edges the fit misses a point that is left out of it by about 1 meV, on average.", "The bands have a gap of 4.36 eV, against a gap of 3.94 eV in r²SCAN with spin–orbit coupling.", "Within 0.3 eV of their bottom, the conduction bands have minima at Γ (one valley) and at Γ (one valley, 0.06 eV higher).", "The highest power factor is sought among the dopings of 10¹⁷ to 10²¹ per cm³ that give the coefficient the carriers' own sign, and leave the Fermi level within 0.5 eV of the gap. At 900 K it is still rising at one of those limits. At 900 K its coefficient is under 100 μV/K in size, so the carriers' own conduction of heat would leave a poor thermoelectric."]}, "run_times": {"this_property": ["r²SCAN+SOC single point with band energies, 4 runs (8 atoms, 80 k-points): from 9 s (bands at 72 k-points) to 15 s (bands at 151 k-points) on 16 vCPUs (AMD EPYC), summing to 46 s.", "r²SCAN+SOC single point with band energies (8 atoms, 80 k-points, bands at 22 k-points): 14 s on 4 vCPUs (AMD EPYC).", "Gaussian-process model of a hybrid's correction to the bands, 3 runs: 1 to 2 s each on 4 vCPUs (AMD EPYC), summing to 4 s.", "HSE06+SOC single point with band energies, 2 runs (8 atoms, 64 k-points, light settings): 46 s (bands at 17 k-points) and 54 s (bands at 22 k-points) on 16 vCPUs (AMD EPYC).", "BoltzTraP2, band interpolation and Boltzmann transport (8 atoms, 6 bands, 445 irreducible k-points): 5 s on 4 vCPUs (AMD EPYC).", "BoltzTraP2, band interpolation and search for valleys (8 atoms, 6 bands, 445 irreducible k-points): 3 s on 4 vCPUs (AMD EPYC).", "Together these used 41 vCPU-minutes."]}}